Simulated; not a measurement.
{"formula": "Li4Al3Ge3O12Br", "space_group": "P-43n", "property": "refractive index and optical absorption", "method": {"name": "r²SCAN by independent particles, moved to HSE06's gap, without excitons, local fields, phonons or spin–orbit coupling", "program": "dft", "known_error": "In our tests on 54 crystals with direct gaps over 1.2 eV, it missed the refractive index measured below the gap by 3% on average, while Abbe numbers were about a quarter too high, and absorption near the edge was often only half the measured."}, "notes": ["The remaining notes are on the crystal's structure and ground state.", "The gap in r²SCAN is typically 20 to 30% too narrow, by our tests."], "caution": "Some of these results are doubtful; see the notes after them.", "structure": {"cell": {"a": 8.645}, "sites": [["Li", "8e", 0.1791, 0.1791, 0.1791], ["Al", "6c", 0.25, 0.5, 0], ["Ge", "6d", 0.25, 0, 0.5], ["O", "24i", 0.0971, 0.3621, 0.6384], ["Br", "2a", 0, 0, 0]], "relaxed_in": "r²SCAN", "starting_structure": "a calculated one from the Materials Project"}, "values": {"refractive_index_at_long_wavelengths": 1.6, "electronic_permittivity": 2.55, "refractive_index_at_589_nm": 1.61, "abbe_number": 51, "onset_of_direct_absorption_at_1_per_μm_eV": 5.34, "onset_above_band_gap_eV": 0.04, "onset_of_direct_absorption_at_10_per_μm_eV": 6.96, "direct_absorption_at_589_nm_per_μm": 0, "efficiency_of_an_ideal_solar_cell_0.5_μm_thick_by_direct_absorption_percent": 0.0}, "ground_state": {"method": "r²SCAN", "program": "dft", "energy_above_hull_meV_per_atom": 2, "magnetic_order": "none"}, "notes_on_the_results": {"notes": ["Every transition is moved up by 0.83 eV, which makes the least direct gap 5.31 eV, as in HSE06. That is also its band gap, to within 0.02 eV.", "The transition across r²SCAN's least direct gap, at Γ, is allowed: its Kane energy 2|p|²/m is 2.01 eV, as a mean over polarisations. That is summed over the 3 transitions within about 0.03 eV of the lowest.", "Up to 12 eV, the mean ε₂, smoothed by 0.1 eV, has peaks of 2.6 at 8.7 eV, 2.4 at 10.1 eV and 2.8 at 10.7 eV.", "Spin–orbit coupling, which is left out, narrows the least direct gap by 0.14 eV, and may move the onsets by as much.", "The onsets share the error of HSE06's gap. In our tests on crystals other than halides to which it gave 4 to 6 eV, HSE06 missed 14 measured band gaps by 0.4 eV on average, nearly always too narrow, and 28 edges of absorption by as much, either way."]}, "run_times": {"this_property": ["HSE06 single point with band energies (46 atoms, 3×3×3 k-mesh, bands at 3 k-points): 50 s on 32 vCPUs (AMD EPYC).", "r²SCAN single point with independent-particle optics, 2 runs (46 atoms, 32 k-points): 30 s (1 k-point for the optics, 79 empty bands) and 19 min (138 empty bands, k·p interpolation between the k-points) on 4 vCPUs (AMD EPYC).", "Together these used 1.7 vCPU-hours."]}}